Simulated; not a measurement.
{"formula": "Cs2CeFe2O6", "space_group": "R-3m", "property": "magnetic ordering temperature, exchange couplings and magnons", "method": {"name": "r²SCAN+U (U = 1 eV on Ce and 2.5 eV on Fe) fit to collinear orders' energies, with a classical Monte Carlo", "program": "The DFT code and UppASD 6.0.2", "known_error": "On oxides and fluorides with a U it was mostly too low, and came within a quarter of the measured ordering temperature for 7 of 9 in our first test but only 1 of 11 in a second, where it gave 0.1 to 2 times the measured one, and it was far too high for a ferromagnetic iodide."}, "notes": ["These values belong to the calculated collinear order, which may well not be the real one, and another order would have others.", "The couplings are from the energies of collinear orders, with the relaxed crystal held. 12 runs were made, in cells of up to 22 atoms. The k-meshes have 24 to 50 points.", "The Curie–Weiss temperature is much rougher than an ordering temperature, and can have the wrong sign where couplings compete.", "With the same couplings, quantum spins S would have mean-field and Curie–Weiss temperatures (S + 1)/S times as large as these classical ones.", "With a U the couplings and magnons may still be too strong. Classical spins order too low, which can hide that in the temperature.", "The remaining notes are on the crystal's structure and ground state.", "In our tests on oxides, the gap in r²SCAN with a U missed measured ones by 0.5 eV on average, and was about as often too wide as too narrow.", "r²SCAN+U can choose the wrong magnetic order, or give one to a crystal that really has none."], "caution": "Some of these results are doubtful; see the notes after them.", "structure": {"cell": {"a": 6.244, "c": 19.031}, "sites": [["Cs", "6c", 0, 0, 0.2098], ["Ce", "3a", 0, 0, 0], ["Fe", "6c", 0, 0, 0.4028], ["O", "18h", 0.1667, 0.8333, 0.5952]], "relaxed_in": "r²SCAN+U (U = 1 eV on Ce and 2.5 eV on Fe)", "starting_structure": "a calculated one from the Alexandria database"}, "values": {"neel_temperature_K": null}, "ground_state": {"method": "r²SCAN+U", "program": "dft", "energy_above_hull_meV_per_atom": 253, "magnetic_order": "antiferromagnetic"}, "notes_on_the_results": {"notes": ["The fit is too poor for any of the figures below to be given as a value. Such a misfit comes from couplings of more than two spins, from orbitals that are filled differently in different orders, or from longer couplings than could be fitted.", "They are fitted to E = −Σ J e·e over pairs of unit vectors, so a positive J favours parallel spins. There are 5 couplings, out to 7.3 Å, which take in those of longer bonds. Of the couplings, 2 are too small to tell from none, and taken as none. The fit misses the energies by 1.1 meV per spin, where those energies span 12 meV per spin. The spins are Fe 5.0 μB, by the orders' net moments.", "The chief couplings in meV, each with the first atom's number of such neighbours and how their spins lie: Fe–Fe −3.23 (1 at 3.70 Å, opposed), −2.01 (3 at 4.47 Å, 67% opposed), −0.84 (6 at 6.24 Å, 67% opposed).", "All of one atom's couplings add up to: Fe +6.93 meV. In such a sum each counts as positive where it favours this order. In the model, parallel spins lie 11 meV per spin above this order, with the structure held.", "Cooled in UppASD, the model ends in a spiral or canted state, 0.02 meV per spin below this order. That gain is 0.5% of the cooled state's energy. In that state the Fe–Fe pairs at 4.47 Å that are parallel in this order have a mean cosine of −0.05, and the Fe–Fe pairs at 6.24 Å that are opposed in this order have a mean cosine of −0.46. The gain is under twice what the fit misses its own energies by, so it doesn't show which state is really lower.", "In a classical Monte Carlo (UppASD) the cooled state orders at 5.7 K, against 27 K in mean field. That state isn't the collinear order that was calculated. Many other orders have almost the same energy, and the order in which the simulated sample began may only be frozen in, so the Monte Carlo's figure is an upper bound. The Curie–Weiss temperature is −55 K for these classical spins."]}, "run_times": {"this_property": ["r²SCAN+U single point, 12 runs (spin-polarised): from 26 s (11 atoms, 50 k-points) to 86 s (22 atoms, 24 k-points) on 4 vCPUs (Intel Xeon), summing to 11 min.", "UppASD, classical Heisenberg Monte Carlo temperature scan with the model's ground state (4 spins and 20 couplings per cell, supercells of some thousands of spins): 46 s on 16 vCPUs (AMD EPYC).", "Together these used 55 vCPU-minutes."]}}